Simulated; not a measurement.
{"formula": "Cu2Ge3O8", "space_group": "C2/m", "property": "refractive index and optical absorption", "method": {"name": "r²SCAN by independent particles, moved to HSE06's gap, without excitons, local fields, phonons or spin–orbit coupling", "program": "dft", "known_error": "We have no test on magnets, and in our tests on 54 other crystals with direct gaps over 1.2 eV, it missed the refractive index measured below the gap by 3% on average."}, "notes": ["The onsets share the error of HSE06's gap. In our tests on nine magnetic oxides of copper, HSE06's gap was always wider than the measured one, by 1.4 eV on average.", "The remaining notes are on the crystal's structure and ground state.", "r²SCAN can choose the wrong magnetic order, or give one to a crystal that really has none."], "caution": "Some of these results are doubtful; see the notes after them.", "structure": {"cell": {"a": 9.783, "b": 5.63, "c": 4.956, "beta": 101.15}, "sites": [["Cu", "4i", 0.2806, 0, 0.9314], ["Ge", "2a", 0, 0, 0], ["Ge", "4h", 0, 0.2616, 0.5], ["O", "4i", 0.0962, 0, 0.3633], ["O", "4i", 0.3954, 0, 0.6084], ["O", "8j", 0.1169, 0.2269, 0.868]], "relaxed_in": "r²SCAN", "starting_structure": "a calculated one from the Alexandria database"}, "values": {"refractive_index_at_long_wavelengths": 1.91, "electronic_permittivity": 3.64, "refractive_index_at_589_nm": 1.94, "refractive_index_at_589_nm_by_polarisation": {"at 11° from c": 1.85, "at 22° from a": 1.97, "at 5° from b": 2.01}, "birefringence_at_long_wavelengths": 0.137, "birefringence_at_589_nm": 0.16, "abbe_number": 34, "onset_of_direct_absorption_at_1_per_μm_eV": 3.8, "onset_above_band_gap_eV": 0.05, "onset_of_direct_absorption_at_10_per_μm_eV": 4.41, "direct_absorption_at_589_nm_per_μm": 0, "efficiency_of_an_ideal_solar_cell_0.5_μm_thick_by_direct_absorption_percent": 0.2}, "ground_state": {"method": "r²SCAN", "program": "dft", "energy_above_hull_meV_per_atom": 81, "magnetic_order": "antiferromagnetic"}, "notes_on_the_results": {"notes": ["Every transition is moved up by 2.71 eV, which makes the least direct gap 3.76 eV, as in HSE06. That is also its band gap, to within 0.02 eV.", "The transition across r²SCAN's least direct gap is forbidden or nearly so: its Kane energy 2|p|²/m is under 0.01 eV. No transition at that point up to 3.0 eV higher has a mean Kane energy of 1 eV.", "Some polarisation reaches 1 per μm at 3.77 eV, and each has done so by 3.94 eV. But they don't all reach it at once until 4.36 eV.", "Up to 11 eV, the mean ε₂, smoothed, has peaks of 2.1 at 4.9 eV, 1.6 at 5.9 eV and 1.7 at 7.4 eV.", "The shift exceeds the gap that it corrects, so the strength of the absorption near the edge is uncertain. Where that absorption is strong, the index is uncertain too, even at long wavelengths. In a magnet one shift for all transitions is crude, and those within an ion's own shell, which colour many such crystals, are missing. Its magnetic order, with its orbitals, has less symmetry than the given structure, and so adds to any difference between polarisations. Domains, or warmth, would average that part out.", "The remaining notes are on the crystal's structure and ground state.", "Without a U, the gap in r²SCAN of a compound with moments on an open d shell can be several times too narrow."]}, "run_times": {"this_property": ["HSE06 single point with band energies (26 atoms, 32 k-points, bands at 5 k-points, spin-polarised): 98 s on 16 vCPUs (AMD EPYC).", "r²SCAN single point with independent-particle optics, 2 runs (26 atoms, 168 k-points, spin-polarised): 99 s (1 k-point for the optics, 32 empty bands) and 31 min (65 empty bands) on 16 vCPUs (AMD EPYC).", "Together these used 9.0 vCPU-hours."]}}